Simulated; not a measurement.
{"material": "amorphous SiO₂/largely crystalline HfO₂ with an oxide layer of 75% Ge and 25% Mg", "family": "dipole layers between amorphous silica and largely crystalline hafnia", "design": {"dopant": "Mg", "codopant": "Ge", "share": 75}, "added_cations_1e14_per_cm2": {"Ge": 5.44, "Mg": 1.81}, "method": "Learned potentials made this structure. NEP89 quenched the two films, and PET-MAD relaxed them, and then, with every mass set to 25 u, melted the middle of the stack at 5000 K, held it at 3200 K for 4.5 ps, cooled it to 1400 K in 9 ps and then to 100 K, and relaxed it. r²SCAN at 500 eV (PAW, Γ point, dipole correction) then relaxed it for up to 12 steps, towards 0.12 eV/Å. Atoms tagged 0 stayed where the potentials put them, and those tagged 2 moved as one body. The undoped stacks' and crystalline oxides' values were calculated beforehand in the DFT code, with the same PAW files. A threshold shift is the vacuum step of a blank, which is the same stack with a layer of HfO₂, less this stack's.", "check_against_measurements": "This method missed its check: for six elements, differences between mean shifts were 0.32 V off, where 0.25 was allowed and predicting no change gives 0.44. That supports a large change's direction, and not its size. The other quantities are unchecked. No measured shift was compared for Ge.", "limits": "There is no silicon channel, gate metal or fixed charge, and the layer was put at the interface by hand. The potentials have no explicit long-range electrostatics. PET-MAD's energies favour large dipoles more than r²SCAN's do, so it probably exaggerates differences between layers. The slab's free faces can set its gap. The melt's height is fixed by an assumed volume for each oxide, which the added thickness mostly repeats.", "note": "This is one small glass. Its step scatters from glass to glass by 0.6 to 1.2 V, depending on the layer, so only the mean of many is a prediction. A state's shares are as the DFT code divides it among the atoms, and another division would give other shares.", "zero_of_the_shifts": "The blank only adds HfO₂ to HfO₂, which should shift nothing, yet its vacuum step lies 0.26 ± 0.05 V from that of the stack with no layer, for an unknown cause. So the zero of these shifts is unsure by about that much, and those from the blank were mostly more negative than the measured ones. This layer's mean shift is negative from the blank and positive from the stack with no layer, so the calculation doesn't show which way it moves a threshold.", "threshold_shift_of_all_cells_V": {"mean": -0.193, "standard_error": 0.07, "cells": 127, "mean_from_the_stack_with_no_layer": 0.063}, "r2SCAN": {"vacuum_step_hafnia_less_silica_eV": -1.451, "slab_gap_eV": 4.1, "highest_filled_state_shares": {"O": 0.94, "Si": 0.01, "Hf": 0.05, "Ge": 0.0, "Mg": 0.0}, "lowest_empty_state_shares": {"O": 0.55, "Si": 0.02, "Hf": 0.3, "Ge": 0.13, "Mg": 0.01}, "threshold_shift_V": -0.326, "largest_force_left_eV_per_angstrom": 0.102, "dopants": {"Ge": {"effective_coordination_number": 4.21, "oxygen_bond_angstrom": 1.772, "share_of_its_oxygens_on_Si": 0.42, "share_of_its_oxygens_on_Hf": 0.58}, "Mg": {"effective_coordination_number": 4.72, "oxygen_bond_angstrom": 2.07, "share_of_its_oxygens_on_Si": 0.27, "share_of_its_oxygens_on_Hf": 0.91}}, "Si_O_Si_bridges": 40, "oxygens_on_one_Si": 16, "O_O_bonds": 0}, "structure_from_the_learned_potentials": {"cell_angstrom": [10.5, 10.5, 29.0], "elements": "O O Si O Si Si Si O O O O Si O O O O O O O Si O Si O Si O Si Si O O Si O Si O O O O O Si O O Si O Si Si O O Si O O O O Si Si O O O Si O Si O O O O O O O O Si O Si Si O O O O O Hf O O Hf Hf Hf O O Hf O O O O O Hf O O Hf Hf Hf Hf O O O O O Hf O Hf O O O Hf O O O O O O O Hf Hf Hf Hf Hf O Hf Hf O O O O O O Hf O O Hf O O O Hf O O Hf O O O O Ge O Ge O O O O O Ge O Ge O O O Ge O Ge O O Mg Mg", "tags": "1010111001001001011010101001001001000011101110100000010011100111011000101121211111112112222112121211112112212112222211111121211111112111122111111111111111111111111111", "positions_angstrom": [[3.54, 1.413, 10.001], [4.858, 1.587, 7.595], [5.002, 6.915, 9.49], [4.294, 5.002, 6.673], [8.287, 1.188, 10.976], [3.059, 1.074, 11.533], [4.962, 6.624, 14.453], [9.667, 4.363, 6.077], [8.791, 8.791, 8.221], [0.413, 2.982, 12.338], [9.619, 6.216, 7.741], [8.195, 3.984, 6.698], [0.895, 7.196, 14.784], [8.882, 0.385, 5.126], [7.023, 5.058, 6.342], [8.267, 2.766, 10.678], [2.601, 3.229, 5.862], [3.263, 0.599, 15.647], [5.959, 3.645, 9.674], [2.325, 1.642, 5.962], [10.408, 2.491, 15.949], [7.65, 1.052, 5.972], [2.972, 2.268, 12.672], [9.894, 7.629, 8.477], [5.756, 6.858, 13.06], [5.708, 5.776, 6.93], [1.197, 8.036, 6.201], [9.257, 5.957, 12.71], [0.794, 8.129, 7.799], [0.125, 5.529, 6.647], [5.594, 8.051, 10.503], [8.999, 10.402, 8.226], [2.305, 1.253, 7.565], [5.369, 7.305, 15.899], [0.942, 1.291, 5.22], [7.701, 0.554, 7.524], [5.988, 5.991, 8.518], [3.509, 1.893, 8.472], [4.241, 0.118, 12.058], [7.846, 7.713, 11.593], [1.996, 6.134, 14.278], [0.524, 9.231, 5.349], [6.316, 7.954, 11.983], [0.326, 8.2, 15.947], [2.845, 3.958, 10.764], [8.339, 3.732, 8.295], [8.762, 5.406, 14.185], [3.242, 3.494, 8.482], [4.696, 9.592, 7.038], [5.389, 7.23, 6.268], [7.774, 2.646, 5.919], [4.857, 0.524, 6.337], [4.173, 8.086, 6.946], [8.005, 5.313, 10.448], [3.883, 7.493, 8.44], [3.593, 0.827, 5.353], [7.593, 3.902, 9.752], [10.011, 4.821, 15.056], [8.827, 6.501, 11.198], [1.544, 5.079, 7.307], [6.196, 0.616, 5.438], [6.747, 0.778, 11.295], [4.39, 5.904, 10.557], [9.873, 7.172, 10.098], [0.556, 6.672, 5.58], [9.006, 0.411, 9.747], [5.293, 3.775, 12.236], [10.387, 0.167, 5.706], [2.803, 8.039, 6.085], [2.924, 4.26, 7.077], [5.788, 0.283, 12.515], [10.269, 0.291, 7.316], [5.314, 2.716, 20.424], [8.825, 0.928, 21.02], [6.329, 4.41, 22.05], [5.684, 7.433, 18.359], [2.054, 6.156, 23.027], [5.233, 6.126, 20.639], [10.43, 7.439, 17.316], [1.949, 6.088, 18.998], [7.069, 6.23, 17.135], [1.386, 0.857, 15.971], [7.916, 8.272, 17.438], [8.712, 7.824, 21.069], [9.74, 0.907, 22.805], [7.881, 2.782, 19.441], [0.078, 2.713, 19.358], [6.328, 0.909, 22.057], [8.526, 2.657, 23.152], [3.384, 7.908, 22.988], [7.217, 6.162, 21.432], [1.543, 0.482, 11.458], [2.127, 4.838, 15.311], [2.055, 9.653, 23.03], [4.212, 7.894, 21.112], [7.218, 2.658, 21.432], [2.137, 2.467, 18.946], [8.524, 6.152, 23.147], [7.902, 9.644, 19.503], [8.208, 4.321, 17.352], [6.104, 0.932, 18.082], [0.033, 6.237, 19.606], [9.741, 4.408, 22.792], [1.071, 0.879, 18.06], [6.459, 2.967, 18.003], [3.38, 0.906, 22.978], [0.303, 2.65, 22.089], [3.211, 0.855, 19.361], [7.218, 9.66, 21.435], [8.741, 4.512, 21.046], [2.74, 6.197, 21.082], [8.523, 9.654, 23.158], [0.302, 6.155, 22.091], [0.302, 9.653, 22.1], [6.327, 7.909, 22.059], [1.015, 4.403, 23.865], [4.267, 4.399, 21.122], [4.225, 0.893, 21.092], [6.22, 9.489, 18.302], [9.383, 4.448, 19.054], [5.935, 3.314, 13.982], [3.017, 4.392, 19.239], [9.74, 7.908, 22.801], [5.086, 1.052, 16.083], [3.382, 4.409, 22.977], [0.705, 0.619, 14.143], [5.63, 4.826, 17.516], [3.013, 7.871, 19.108], [7.928, 6.167, 19.121], [4.469, 2.573, 17.58], [3.897, 4.187, 16.494], [2.971, 9.621, 21.235], [1.014, 0.908, 23.874], [9.696, 0.744, 19.058], [6.595, 9.953, 16.036], [3.39, 6.953, 14.226], [0.088, 9.453, 19.331], [2.053, 2.655, 23.025], [1.013, 7.902, 23.872], [5.36, 9.604, 20.3], [9.361, 7.874, 19.051], [2.154, 2.98, 16.893], [4.259, 9.418, 17.436], [2.822, 2.647, 21.133], [8.953, 0.433, 17.216], [4.181, 7.649, 17.437], [0.56, 4.818, 17.751], [4.609, 4.2, 10.708], [9.495, 8.922, 15.233], [3.136, 6.246, 17.186], [6.779, 2.488, 16.036], [7.858, 4.021, 14.004], [4.361, 2.809, 15.115], [0.731, 4.034, 16.177], [1.784, 5.351, 12.873], [0.37, 1.208, 12.581], [7.892, 6.303, 15.24], [9.193, 0.841, 12.272], [5.094, 5.053, 14.835], [8.288, 9.62, 16.253], [5.927, 1.224, 13.83], [1.998, 3.719, 12.254], [6.245, 9.29, 12.871], [1.355, 9.35, 16.418], [2.146, 9.727, 18.685], [8.605, 3.147, 15.689]]}, "structure_after_r2SCAN": {"cell_angstrom": [10.5, 10.5, 29.0], "elements": "O O Si O Si Si Si O O O O Si O O O O O O O Si O Si O Si O Si Si O O Si O Si O O O O O Si O O Si O Si Si O O Si O O O O Si Si O O O Si O Si O O O O O O O O Si O Si Si O O O O O Hf O O Hf Hf Hf O O Hf O O O O O Hf O O Hf Hf Hf Hf O O O O O Hf O Hf O O O Hf O O O O O O O Hf Hf Hf Hf Hf O Hf Hf O O O O O O Hf O O Hf O O O Hf O O Hf O O O O Ge O Ge O O O O O Ge O Ge O O O Ge O Ge O O Mg Mg", "tags": "1010111001001001011010101001001001000011101110100000010011100111011000101121211111112112222112121211112112212112222211111121211111112111122111111111111111111111111111", "positions_angstrom": [[3.622, 1.347, 9.968], [4.858, 1.587, 7.595], [5.006, 6.897, 9.481], [4.294, 5.002, 6.673], [8.352, 1.169, 10.953], [3.149, 0.988, 11.49], [5.357, 6.48, 14.297], [9.667, 4.363, 6.077], [8.791, 8.791, 8.221], [0.522, 2.885, 12.246], [9.619, 6.216, 7.741], [8.195, 3.984, 6.698], [1.325, 7.094, 14.548], [8.882, 0.385, 5.126], [7.023, 5.058, 6.342], [8.282, 2.754, 10.7], [2.601, 3.229, 5.862], [3.642, 0.483, 15.385], [6.016, 3.659, 9.65], [2.325, 1.642, 5.962], [10.806, 2.384, 15.776], [7.65, 1.052, 5.972], [3.053, 2.156, 12.662], [9.894, 7.629, 8.477], [6.162, 6.668, 12.909], [5.708, 5.776, 6.93], [1.197, 8.036, 6.201], [9.496, 5.918, 12.585], [0.794, 8.129, 7.799], [0.125, 5.529, 6.647], [5.724, 7.991, 10.449], [8.999, 10.402, 8.226], [2.305, 1.253, 7.565], [5.76, 7.238, 15.691], [0.942, 1.291, 5.22], [7.701, 0.554, 7.524], [5.988, 5.991, 8.518], [3.509, 1.893, 8.472], [4.339, 0.046, 12.017], [8.058, 7.758, 11.489], [2.386, 6.007, 14.064], [0.524, 9.231, 5.349], [6.517, 7.878, 11.882], [0.75, 8.082, 15.69], [2.995, 3.823, 10.728], [8.339, 3.732, 8.295], [9.112, 5.274, 14.041], [3.242, 3.494, 8.482], [4.696, 9.592, 7.038], [5.389, 7.23, 6.268], [7.774, 2.646, 5.919], [4.857, 0.524, 6.337], [4.173, 8.086, 6.946], [8.075, 5.322, 10.43], [3.883, 7.493, 8.44], [3.593, 0.827, 5.353], [7.64, 3.904, 9.759], [10.408, 4.701, 14.845], [8.978, 6.484, 11.137], [1.544, 5.079, 7.307], [6.196, 0.616, 5.438], [6.834, 0.661, 11.201], [4.408, 5.893, 10.567], [10.02, 7.148, 10.054], [0.556, 6.672, 5.58], [9.101, 0.439, 9.725], [5.437, 3.73, 12.216], [10.387, 0.167, 5.706], [2.803, 8.039, 6.085], [2.924, 4.26, 7.077], [5.894, 0.166, 12.434], [10.269, 0.291, 7.316], [5.965, 2.576, 20.104], [9.469, 0.747, 20.77], [6.973, 4.233, 21.792], [6.128, 7.313, 18.155], [2.698, 5.979, 22.769], [5.866, 5.949, 20.41], [10.88, 7.31, 17.055], [2.471, 5.956, 18.784], [7.506, 6.054, 17.002], [1.775, 0.742, 15.742], [8.376, 8.118, 17.206], [9.326, 7.702, 20.826], [10.383, 0.73, 22.547], [8.486, 2.525, 19.165], [0.677, 2.61, 19.076], [6.971, 0.732, 21.8], [9.169, 2.48, 22.894], [4.028, 7.731, 22.73], [7.861, 5.985, 21.174], [1.635, 0.396, 11.357], [2.562, 4.705, 15.077], [2.698, 9.476, 22.773], [4.857, 7.719, 20.868], [7.862, 2.481, 21.174], [2.78, 2.283, 18.679], [9.167, 5.974, 22.889], [8.454, 9.525, 19.23], [8.651, 4.18, 17.18], [6.546, 0.777, 17.9], [0.565, 6.126, 19.373], [10.385, 4.231, 22.534], [1.631, 0.733, 17.833], [6.884, 2.784, 17.888], [4.024, 0.728, 22.72], [0.946, 2.472, 21.831], [3.76, 0.632, 19.167], [7.861, 9.482, 21.177], [9.363, 4.302, 20.788], [3.376, 6.019, 20.827], [9.167, 9.476, 22.9], [0.946, 5.978, 21.833], [0.945, 9.476, 21.842], [6.971, 7.732, 21.801], [1.658, 4.226, 23.607], [4.889, 4.241, 20.864], [4.845, 0.699, 20.84], [6.744, 9.341, 18.066], [9.947, 4.286, 18.788], [6.278, 3.204, 13.864], [3.543, 4.254, 18.95], [10.383, 7.731, 22.543], [5.457, 0.896, 15.92], [4.026, 4.232, 22.719], [0.87, 0.464, 14.006], [6.068, 4.656, 17.398], [3.528, 7.737, 18.874], [8.44, 6.036, 18.95], [4.826, 2.405, 17.479], [4.301, 4.075, 16.383], [3.62, 9.437, 21.01], [1.658, 0.731, 23.616], [10.241, 0.644, 18.779], [7.064, 9.844, 15.84], [3.801, 6.765, 13.962], [0.615, 9.329, 19.074], [2.697, 2.477, 22.767], [1.657, 7.725, 23.614], [5.97, 9.435, 20.082], [9.898, 7.763, 18.787], [2.571, 2.857, 16.65], [4.729, 9.336, 17.217], [3.489, 2.491, 20.878], [9.51, 0.236, 16.935], [4.637, 7.559, 17.202], [1.037, 4.752, 17.486], [4.711, 4.195, 10.721], [9.9, 8.719, 14.953], [3.587, 6.147, 16.946], [7.148, 2.359, 15.893], [8.215, 3.89, 13.853], [4.754, 2.699, 15.027], [1.159, 3.918, 15.943], [1.966, 5.264, 12.7], [0.466, 1.108, 12.488], [8.265, 6.153, 15.117], [9.26, 0.819, 12.25], [5.533, 4.94, 14.76], [8.745, 9.455, 15.993], [6.168, 1.103, 13.724], [2.112, 3.602, 12.187], [6.31, 9.166, 12.807], [1.769, 9.235, 16.156], [2.683, 9.576, 18.416], [8.987, 3.001, 15.513]]}, "run_times": ["melt and quench of 2 cells with the learned potential PET-MAD, 64 runs (166 atoms): 1,960 to 6,501 s each on 4 vCPUs (AMD EPYC, Intel Xeon).", "r²SCAN relaxation, 128 runs (166 atoms): 92 to 930 s each on 16 vCPUs (AMD EPYC, Intel Xeon).", "HSE06 single point, 4 runs (166 atoms): 463 to 975 s each on 16 vCPUs (AMD EPYC, Intel Xeon)."]}